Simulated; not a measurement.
{"formula": "Ba2CaSi2O6", "space_group": "R-3m", "property": "orbital make-up of the electronic states", "method": {"name": "r²SCAN, with Löwdin's projections of the states", "program": "our DFT code", "known_error": "In our tests on 61 crystals, our DFT code and VASP agreed within 0.05 eV on a centre and 1 point on a share nine times in ten, but another choice of orbitals often changes a share by 10 to 60% of itself, and typically moves a centre by 0.1 eV, or by 0.3 for an early metal's d and 0.7 for a metal's p."}, "notes": ["Our DFT code projects the states on free atoms' orbitals, made orthogonal by Löwdin's method, and our own script averages over energy, so counts and shares are approximate.", "A shell's centre is the mean energy of the middle 80% of its filled states, over all its element's atoms, and its marks are the means around their 10% and 90% points. Its count includes its share of the bonds, so a formally empty shell has one too.", "What a shell has below the lowest energy that is counted, as in the 2s bands of N, O and F, is left out, so its count can be short.", "Energies are from the valence-band top, and states are counted down to −12 eV, or −17 for Ba 5p. A shell may have gaps between its marks, so its centre is a mean and needn't be a level. Weight in a distant band can pull a mark far out, and the centre too.", "The shares of the highest filled and the lowest empty state are means over any states that are degenerate with them. Those within 0.3 eV can differ, since a flatter band nearby can outweigh that state.", "The rest of the states lies in shells that aren't named, such as most elements' outer s, or in no orbital, as between the atoms. Most metals' empty p shells aren't projected on, so their neighbours' counts and shares take in part of that weight.", "The empty d shells of Ba and Ca are projected on for the shares, and not for the counts.", "The d shells of Ba and Ca are wide enough to take in part of the neighbours' states, so their weight in the filled states can be too high.", "These states are calculated without spin–orbit coupling, which would split Ba 5p.", "The remaining notes are on the crystal's structure and ground state.", "The gap in r²SCAN is typically 20 to 30% too narrow, by our tests."], "structure": {"cell": {"a": 5.89, "c": 18.088}, "sites": [["Ba", "6c", 0, 0, 0.2546], ["Ca", "3a", 0, 0, 0], ["Si", "6c", 0, 0, 0.4367], ["O", "18h", 0.15, 0.85, 0.5948]], "relaxed_in": "r²SCAN", "starting_structure": "a calculated one from the Alexandria database"}, "values": {"filled_shells": {"Ba 5p": {"electrons_per_atom": 5.9, "centre_eV": -12.49, "lower_mark_eV": -12.7, "upper_mark_eV": -12.3}, "Si 3p": {"electrons_per_atom": 1.3, "centre_eV": -4.05, "lower_mark_eV": -6.2, "upper_mark_eV": -0.7}, "O 2p": {"electrons_per_atom": 5.2, "centre_eV": -3.09, "lower_mark_eV": -5.2, "upper_mark_eV": -1.6}}, "shares_within_0.3_eV_of_the_valence_band_top_percent": {"O 2p": 55, "Si 3p": 21, "Ba 5d": 3, "Ca 3d": 2, "the rest": 18}, "shares_within_0.3_eV_of_the_conduction_band_bottom_percent": {"Ba 5d": 70, "Si 3p": 8, "O 2p": 6, "Ca 3d": 3, "the rest": 13}, "shares_of_the_highest_filled_state_percent": {"O 2p": 58, "Si 3p": 22, "Ba 5d": 3, "the rest": 17}, "shares_of_the_lowest_empty_state_percent": {"Ba 5d": 94, "O 2p": 2, "Ca 3d": 1, "the rest": 3}}, "ground_state": {"method": "r²SCAN", "program": "our DFT code", "energy_above_hull_meV_per_atom": 108, "magnetic_order": "none"}, "notes_on_the_results": {"notes": ["The highest energy at which Ba 5p holds most of the states is −12.26 eV, and the next band begins 4.70 eV above that."]}, "run_times": {"this_property": ["Our DFT code, r²SCAN single point with density of states, 2 runs (11 atoms, 5×5×5 k-mesh, 11×11×11 k-mesh for the density of states): 11 s each on 16 vCPUs (AMD EPYC).", "Of these, the runs added for the analysis of the shells (methods run: r²SCAN) used 2.9 vCPU-minutes.", "Of these, the runs added for the analysis of the band edges (methods run: r²SCAN) used 2.9 vCPU-minutes.", "A calculation may also rest on runs that weren't added for it."]}}